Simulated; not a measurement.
{"title": "Infrared bands before and after a step. Next cycle's ligand exchange, on α-cristobalite SiO₂(101) with 4.9 single silanols per nm²: first SnCl₄ binds at O–H and loses Cl as HCl; then H₂O replaces the grafted group's Cl with OH, releasing HCl (three times); and in this step HfCl₄ binds at the grafted group's O–H and loses Cl as HCl", "sort": "next cycle's ligand exchange", "process": "Steps of this sort occur in a precursor's half-cycle of atomic layer deposition. These molecules and this surface are one of many combinations that were calculated for comparison, and need not be a working process.", "equation": "Sn–O–H* + HfCl₄ → Sn–O–HfCl₃* + HCl", "notation": "A star marks what is bound to the surface. The atoms before a grafted atom count the surface's hydrogens that its ligands have taken, and it may be bonded to more.", "surface": "α-cristobalite SiO₂(101) with 4.9 single silanols per nm², carrying the product of O–H* + SnCl₄ → O–SnCl₃* + HCl, and then of O–SnCl₃* + H₂O → O–SnCl₂(OH)* + HCl, and then of O–SnCl₂(OH)* + H₂O → O–SnCl(OH)₂* + HCl, and then of O–SnCl(OH)₂* + H₂O → O–Sn(OH)₃* + HCl. Its Sn atom is bonded to one O and one OH of the face's own", "molecules": ["SnCl₄, tin tetrachloride", "H₂O, water", "HfCl₄, hafnium tetrachloride", "HCl, hydrogen chloride"], "series": [{"series": "on α-cristobalite SiO₂(101) with 4.9 single silanols per nm²: first SnCl₄ binds at O–H and loses Cl as HCl; then H₂O replaces the grafted group's Cl with OH, releasing HCl (three times); and in this step MCl₄ binds at the grafted group's O–H and loses Cl as HCl", "what_changes": "the central atom M", "here": "Hf"}, {"series": "on α-cristobalite SiO₂(101) with 4.9 single silanols per nm²: first SnCl₄ binds at O–H and loses Cl as HCl; then H₂O replaces the grafted group's Cl with OH, releasing HCl (three times); and in this step HfL₄ binds at the grafted group's O–H and loses L as HL", "what_changes": "the ligand L", "here": "Cl"}, {"series": "on α-cristobalite SiO₂(101) with 4.9 single silanols per nm², at a grafted M–OH: HfCl₄ binds at O–H and loses Cl as HCl", "what_changes": "the hydroxide or amide that is grafted beneath", "here": "Sn(OH)₃"}], "method": {"structures": "The slab was cut from the bulk crystal, with two sheets of tetrahedra. Its lowest layers are held at the bulk's places, and their cut bonds are capped with H. Its top was annealed with the learned potential PET-MAD-S 1.6, and r²SCAN+rVV10 then chose among several forms. The cell has r²SCAN+rVV10's own lattice constants. A learned potential (or in a few steps a rule) proposed the step's product, and r²SCAN+rVV10 in our DFT code relaxed it and the surface before the step. Lower forms may exist. The periodic cell is 12.86 by 12.86 Å at 99°, with about 10 Å of vacuum along z. For this record each method relaxed all but the 40 held atoms again, in that same cell, by our quasi-Newton optimiser on VASP's forces, to 0.015 eV/Å unless a doubt says otherwise.", "dft": "Plane-wave PAW DFT in VASP 6.6.1, with a cutoff of 520 eV, the Γ point alone, Gaussian smearing of 0.01 eV, a dipole correction, and no spin unless a note says so. A value is r²SCAN+rVV10's unless it names another method.", "vibrations": "Each method's force constants are from central differences of its forces, at ±0.03 Å, or ±0.015 Å for an H on C, N, O, F or another H. Only the atoms whose positions are listed move: the added and the reacting groups, some other groups whose bond to H the step stretches, shortens or turns, and some of the atoms that hold them. The others are held in place, and atoms that a translation of the slab relates share their constants.", "bands": "A band gathers nearby modes with one assignment, and gives their summed intensity and their mean wavenumber, weighted by the intensities of r²SCAN+rVV10's modes. Another method's modes, and those with every moving H replaced by D, are matched by overlap, and left out where that is poor. Modes under 300 cm⁻¹ aren't given, nor the slab's own, nor most that are dark because like groups move out of phase. A band's coupling is the kinetic energy that the held neighbours would have as free masses, as a share of its own. It's stated from 4%, where the band is less sure, and the band is left out from 8%, or from 30% for a ligand's own motion. Some that are given still lie among the slab's own phonons, and would mix with them.", "assignments": "Our code makes the assignments, by each bond's share of the potential energy and the bends' kinetic energies. Shares are rough for bends, and for bonds in a ring or a bridge, so a name with a share under half is unsure too. “On” lists a group's bonded neighbours, and a dash says nothing of a bond's order. Symmetric and antisymmetric compare a bridge's bonds to like atoms, and otherwise the like bonds of the atom that is named first. A skeletal bend changes the directions of the named atom's bonds to heavy atoms. Its share is scaled down above 1100 cm⁻¹, where such motion is mostly recoil. A group is called hydrogen-bonded if its H points towards a C, N, O or F within 2.2 Å, and weakly so within 2.6 Å. Those limits are 2.3 and 2.9 Å for a heavier chalcogen or halogen, and 1.8 and 2.05 Å for a hydride. A force constant is the Cartesian one between the bond's two atoms, along the bond, and not a valence one.", "intensities": "An intensity is the usual double-harmonic one, per mole of cells, for only the named directions of the field. The normal one is from the slope of the whole cell's dipole, so it includes the slab's screening, and is that for a field in the vacuum. The in-plane one sums both directions, from PBEsol's Born charges by perturbation theory, with no dipole correction. These are rough on so few k-points, and what their sum misses zero by is taken off the slab's own heavy atoms. ", "anharmonicity": "“With anharmonicity” is an estimate for stretches of H, which takes each bond as a Morse oscillator whose exponent is from DFT's forces at ±0.06 Å, with one exponent for all of a carbon's H. It's rough for hydrogen-bonded groups."}, "known_errors": ["Against 27 measured bands of groups on oxides and nitrides, mostly as powders or films, r²SCAN+rVV10's wavenumbers (with anharmonicity for stretches of H, and otherwise harmonic) are a median 1.5% off, or 27 cm⁻¹, with 11 too high. 25 are within 6%, and the worst is 9% off. Of 24 differences of 20 cm⁻¹ or more between like bands, 19 have the right sign, and their median error is 60%. 2 more measured bands couldn't be matched with a calculated one. 1 hadn't finished, and couldn't turn the verdict. That missed our marks, which were a median of 2.5%, nine in ten within 6%, four signs in five, and differences to 50%.", "Intensities weren't checked on surfaces. In 21 measured bands of 8 small gases, r²SCAN+rVV10's are a median 18% off, and lie between 0.7 and 1.6 times the measured ones, which are themselves unsure by 10 to 20%.", "On 10 structures, letting one more shell of atoms move moved the bands above 1200 cm⁻¹ by a median of under 0.1% (at most 0.9%), and moved or split the lower ones by a median 0.7% (at most 7.4%). The former's intensities of over 10 km/mol changed by a median of under 1% (at most 87%).", "On 10 structures, a cutoff of 800 eV with finer grids (or on a metal a finer k-mesh and semicore shells) moved the bands above 1200 cm⁻¹ by a median 0.4% (at most 0.9%), and moved or split the lower ones by a median 0.2% (at most 2.1%). The former's intensities of over 10 km/mol changed by a median 3% (at most 25%).", "Wavenumbers are unscaled, and are for this one structure at rest, with its periodic images moving in phase. Overtones, Fermi resonances, line widths, temperature, other conformers and sites, and coupling to groups that are held are all left out."], "before_the_step": {"moving_atoms": "SnSi₈H₁₀O₁₁", "modes_given": "32 of 90", "bands": [{"assignment": "O–H stretch of OH on Si", "at": "O105", "modes": 1, "harmonic_per_cm": {"r²SCAN+rVV10": 3800, "rev-vdW-DF2": 3664, "PBEsol": 3688}, "with_anharmonicity_per_cm": 3613, "harmonic_with_D_per_cm": 2767, "normal_intensity_km_per_mol": {"r²SCAN+rVV10": 6.6, "rev-vdW-DF2": 6.9, "PBEsol": 7.6}, "in_plane_intensity_km_per_mol": {"PBEsol": 170}, "bond_Å": {"r²SCAN+rVV10": 0.963, "rev-vdW-DF2": 0.974, "PBEsol": 0.974}, "force_constant_eV_per_Å2": 49.5}, {"assignment": "O–H stretch of OH on Sn", "at": "O110 O113 O116", "modes": 3, "harmonic_per_cm": {"r²SCAN+rVV10": 3785, "rev-vdW-DF2": 3652, "PBEsol": 3677}, "range_per_cm": [3760, 3801], "with_anharmonicity_per_cm": 3600, "harmonic_with_D_per_cm": 2755, "normal_intensity_km_per_mol": {"r²SCAN+rVV10": 57, "rev-vdW-DF2": 56, "PBEsol": 68}, "in_plane_intensity_km_per_mol": {"PBEsol": 150}, "bond_Å": {"r²SCAN+rVV10": 0.964, "rev-vdW-DF2": 0.975, "PBEsol": 0.975}, "force_constant_eV_per_Å2": 49.3}, {"assignment": "O–H stretch of weakly hydrogen-bonded OH on Si", "at": "O99 O106", "modes": 2, "harmonic_per_cm": {"r²SCAN+rVV10": 3764, "rev-vdW-DF2": 3623, "PBEsol": 3609}, "range_per_cm": [3749, 3779], "by_field_per_cm": {"normal": 3752, "in_plane": 3764}, "with_anharmonicity_per_cm": 3572, "harmonic_with_D_per_cm": 2741, "normal_intensity_km_per_mol": {"r²SCAN+rVV10": 18, "rev-vdW-DF2": 17, "PBEsol": 14}, "in_plane_intensity_km_per_mol": {"PBEsol": 660}, "bond_Å": {"r²SCAN+rVV10": 0.965, "rev-vdW-DF2": 0.976, "PBEsol": 0.978}, "force_constant_eV_per_Å2": 48.7, "hydrogen_bond": "2.52 Å from H to O"}, {"assignment": "O–H stretch of OH on Si and Sn", "at": "O103", "modes": 1, "harmonic_per_cm": {"r²SCAN+rVV10": 3704, "rev-vdW-DF2": 3591, "PBEsol": 3575}, "with_anharmonicity_per_cm": 3515, "harmonic_with_D_per_cm": 2696, "normal_intensity_km_per_mol": {"r²SCAN+rVV10": 11, "rev-vdW-DF2": 9.3, "PBEsol": 16}, "in_plane_intensity_km_per_mol": {"PBEsol": 160}, "bond_Å": {"r²SCAN+rVV10": 0.969, "rev-vdW-DF2": 0.979, "PBEsol": 0.981}, "force_constant_eV_per_Å2": 46.6}, {"assignment": "O–H stretch of weakly hydrogen-bonded OH on Si", "at": "O100", "modes": 1, "harmonic_per_cm": {"r²SCAN+rVV10": 3679, "rev-vdW-DF2": 3524, "PBEsol": 3470}, "with_anharmonicity_per_cm": 3480, "harmonic_with_D_per_cm": 2680, "normal_intensity_km_per_mol": {"r²SCAN+rVV10": 16, "rev-vdW-DF2": 15, "PBEsol": 14}, "in_plane_intensity_km_per_mol": {"PBEsol": 540}, "bond_Å": {"r²SCAN+rVV10": 0.969, "rev-vdW-DF2": 0.982, "PBEsol": 0.986}, "force_constant_eV_per_Å2": 46.7, "hydrogen_bond": "2.27 Å from H to O"}, {"assignment": "O–H stretch of hydrogen-bonded OH on Si", "at": "O97", "modes": 1, "harmonic_per_cm": {"r²SCAN+rVV10": 3420, "rev-vdW-DF2": 3297, "PBEsol": 3196}, "with_anharmonicity_per_cm": 3164, "harmonic_with_D_per_cm": 2497, "normal_intensity_km_per_mol": {"r²SCAN+rVV10": 300, "rev-vdW-DF2": 280, "PBEsol": 320}, "in_plane_intensity_km_per_mol": {"PBEsol": 1200}, "bond_Å": {"r²SCAN+rVV10": 0.979, "rev-vdW-DF2": 0.991, "PBEsol": 0.998}, "force_constant_eV_per_Å2": 41.1, "hydrogen_bond": "1.76 Å from H to O"}, {"assignment": "O–H stretch of hydrogen-bonded OH on Si", "at": "O104", "modes": 1, "harmonic_per_cm": {"r²SCAN+rVV10": 3368, "rev-vdW-DF2": 3236, "PBEsol": 3103}, "with_anharmonicity_per_cm": 3108, "harmonic_with_D_per_cm": 2458, "normal_intensity_km_per_mol": {"r²SCAN+rVV10": 130, "rev-vdW-DF2": 130, "PBEsol": 170}, "in_plane_intensity_km_per_mol": {"PBEsol": 2100}, "bond_Å": {"r²SCAN+rVV10": 0.982, "rev-vdW-DF2": 0.994, "PBEsol": 1.004}, "force_constant_eV_per_Å2": 39.7, "hydrogen_bond": "1.77 Å from H to O"}, {"assignment": "bend of OH on Si", "at": "O104", "modes": 1, "harmonic_per_cm": {"r²SCAN+rVV10": 1100, "rev-vdW-DF2": 1083, "PBEsol": 1120}, "harmonic_with_D_per_cm": 816, "normal_intensity_km_per_mol": {"r²SCAN+rVV10": 23, "rev-vdW-DF2": 19, "PBEsol": 17}, "in_plane_intensity_km_per_mol": {"PBEsol": 40}}, {"assignment": "Si–O stretch of O on Si and Sn", "at": "O98", "share_percent": 64, "mixed_with": "Sn–O stretch of O on Si and Sn (17%)", "modes": 1, "harmonic_per_cm": {"r²SCAN+rVV10": 1054, "rev-vdW-DF2": 1012, "PBEsol": 1025}, "harmonic_with_D_per_cm": 1049, "normal_intensity_km_per_mol": {"r²SCAN+rVV10": 440, "rev-vdW-DF2": 420, "PBEsol": 300}, "in_plane_intensity_km_per_mol": {"PBEsol": 35}, "bond_Å": {"r²SCAN+rVV10": 1.606, "rev-vdW-DF2": 1.62, "PBEsol": 1.617}, "force_constant_eV_per_Å2": 28.2}, {"assignment": "bend of OH on Si and Sn", "at": "O103", "share_percent": 54, "modes": 1, "harmonic_per_cm": {"r²SCAN+rVV10": 1021, "rev-vdW-DF2": 991}, "normal_intensity_km_per_mol": {"r²SCAN+rVV10": 2.7, "rev-vdW-DF2": 19}}, {"assignment": "bend of OH on Si", "at": "O100", "share_percent": 62, "mixed_with": "Si–O stretch of OH on Si (18%)", "modes": 1, "harmonic_per_cm": {"r²SCAN+rVV10": 992, "rev-vdW-DF2": 979, "PBEsol": 994}, "normal_intensity_km_per_mol": {"r²SCAN+rVV10": 16, "rev-vdW-DF2": 6.1, "PBEsol": 5.7}, "in_plane_intensity_km_per_mol": {"PBEsol": 86}}, {"assignment": "bend of OH on Sn", "at": "O110", "share_percent": 38, "mixed_with": "Si–O stretch of OH on Si (33%); motion of the slab's own bonds (15%)", "modes": 1, "harmonic_per_cm": {"r²SCAN+rVV10": 992, "rev-vdW-DF2": 967, "PBEsol": 977}, "normal_intensity_km_per_mol": {"r²SCAN+rVV10": 28, "rev-vdW-DF2": 31, "PBEsol": 13}, "in_plane_intensity_km_per_mol": {"PBEsol": 66}}, {"assignment": "Si–O stretch of OH on Si", "at": "O97 O99 O104 O105 O106", "share_percent": 60, "mixed_with": "motion of the slab's own bonds (19%); bend of OH on Si (11%)", "modes": 5, "harmonic_per_cm": {"r²SCAN+rVV10": 977, "rev-vdW-DF2": 943, "PBEsol": 958}, "range_per_cm": [959, 1002], "by_field_per_cm": {"normal": 972, "in_plane": 978}, "harmonic_with_D_per_cm": 904, "normal_intensity_km_per_mol": {"r²SCAN+rVV10": 170, "rev-vdW-DF2": 140, "PBEsol": 190}, "in_plane_intensity_km_per_mol": {"PBEsol": 470}, "bond_Å": {"r²SCAN+rVV10": 1.618, "rev-vdW-DF2": 1.632, "PBEsol": 1.627}, "force_constant_eV_per_Å2": 28.2}, {"assignment": "Si–O stretch of OH on Si", "at": "O97 O100 O106", "share_percent": 47, "mixed_with": "bend of OH on Si (33%); motion of the slab's own bonds (17%)", "modes": 3, "harmonic_per_cm": {"r²SCAN+rVV10": 911, "rev-vdW-DF2": 889, "PBEsol": 899}, "range_per_cm": [891, 918], "by_field_per_cm": {"normal": 917, "in_plane": 905}, "normal_intensity_km_per_mol": {"r²SCAN+rVV10": 330, "rev-vdW-DF2": 300, "PBEsol": 230}, "in_plane_intensity_km_per_mol": {"PBEsol": 470}, "bond_Å": {"r²SCAN+rVV10": 1.625, "rev-vdW-DF2": 1.639, "PBEsol": 1.634}, "force_constant_eV_per_Å2": 27.0}, {"assignment": "bend of OH on Si", "at": "O99 O105", "share_percent": 58, "mixed_with": "Si–O stretch of OH on Si (24%)", "modes": 2, "harmonic_per_cm": {"r²SCAN+rVV10": 881, "rev-vdW-DF2": 863, "PBEsol": 866}, "range_per_cm": [873, 900], "by_field_per_cm": {"normal": 898, "in_plane": 878}, "normal_intensity_km_per_mol": {"r²SCAN+rVV10": 29, "rev-vdW-DF2": 2.8, "PBEsol": 60}, "in_plane_intensity_km_per_mol": {"PBEsol": 130}}, {"assignment": "bend of OH on Sn", "at": "O113 O116", "modes": 2, "harmonic_per_cm": {"r²SCAN+rVV10": 881, "rev-vdW-DF2": 869, "PBEsol": 868}, "range_per_cm": [859, 889], "by_field_per_cm": {"normal": 859, "in_plane": 883}, "normal_intensity_km_per_mol": {"r²SCAN+rVV10": 27, "rev-vdW-DF2": 28, "PBEsol": 31}, "in_plane_intensity_km_per_mol": {"PBEsol": 95}}, {"assignment": "Si–O stretch of OH on Si and Sn", "at": "O103", "modes": 1, "harmonic_per_cm": {"r²SCAN+rVV10": 828, "rev-vdW-DF2": 798, "PBEsol": 810}, "normal_intensity_km_per_mol": {"r²SCAN+rVV10": 42, "rev-vdW-DF2": 40, "PBEsol": 38}, "in_plane_intensity_km_per_mol": {"PBEsol": 72}, "bond_Å": {"r²SCAN+rVV10": 1.674, "rev-vdW-DF2": 1.687, "PBEsol": 1.684}, "force_constant_eV_per_Å2": 19.1}, {"assignment": "Sn–O stretch of OH on Sn", "at": "O116", "modes": 1, "harmonic_per_cm": {"r²SCAN+rVV10": 629, "rev-vdW-DF2": 597, "PBEsol": 611}, "normal_intensity_km_per_mol": {"r²SCAN+rVV10": 41, "rev-vdW-DF2": 38, "PBEsol": 42}, "in_plane_intensity_km_per_mol": {"PBEsol": 7.3}, "bond_Å": {"r²SCAN+rVV10": 1.96, "rev-vdW-DF2": 1.978, "PBEsol": 1.965}, "force_constant_eV_per_Å2": 18.8}, {"assignment": "antisymmetric Sn–O stretch of OH on Sn", "at": "O110 O113", "modes": 1, "harmonic_per_cm": {"r²SCAN+rVV10": 602, "rev-vdW-DF2": 568, "PBEsol": 574}, "harmonic_with_D_per_cm": 586, "normal_intensity_km_per_mol": {"r²SCAN+rVV10": 2.6, "rev-vdW-DF2": 3.3, "PBEsol": 4.7}, "in_plane_intensity_km_per_mol": {"PBEsol": 200}, "bond_Å": {"r²SCAN+rVV10": 1.987, "rev-vdW-DF2": 2.006, "PBEsol": 1.999}, "force_constant_eV_per_Å2": 15.8}, {"assignment": "Sn–O stretch of OH on Sn", "at": "O110 O113", "modes": 1, "harmonic_per_cm": {"r²SCAN+rVV10": 551, "rev-vdW-DF2": 521, "PBEsol": 528}, "normal_intensity_km_per_mol": {"r²SCAN+rVV10": 0.5, "rev-vdW-DF2": 0.6, "PBEsol": 5.5}, "in_plane_intensity_km_per_mol": {"PBEsol": 12}, "bond_Å": {"r²SCAN+rVV10": 1.988, "rev-vdW-DF2": 2.007, "PBEsol": 2.001}, "force_constant_eV_per_Å2": 15.7}, {"assignment": "torsion of OH on Sn", "at": "O110", "share_percent": 74, "coupling_percent": 15, "modes": 1, "harmonic_per_cm": {"r²SCAN+rVV10": 422, "rev-vdW-DF2": 384, "PBEsol": 396}, "harmonic_with_D_per_cm": 308, "normal_intensity_km_per_mol": {"r²SCAN+rVV10": 8.8, "rev-vdW-DF2": 0.1, "PBEsol": 1.9}, "in_plane_intensity_km_per_mol": {"PBEsol": 10}}], "strongest_left_out_for_their_coupling": ["bend of OH on Si and Sn", "torsion of OH on Si", "Sn–O stretch of O on Si and Sn", "Sn–O stretch of OH on Si and Sn", "torsion of OH on Sn"], "agreement": "rev-vdW-DF2's wavenumbers lie a mean 3.6% below r²SCAN+rVV10's, and it agrees on the order of 53 of 53 pairs of bands 20 to 200 cm⁻¹ apart. PBEsol's wavenumbers lie a mean 3.1% below r²SCAN+rVV10's, and it agrees on the order of 44 of 44 pairs of bands 20 to 200 cm⁻¹ apart.", "positions_Å": "Si73 4.95 7.42 11.13; Si74 1.26 10.59 11.12; Si75 -6.22 16.98 11.13; Si76 -2.43 13.80 11.11; Si81 5.08 12.31 11.44; Si82 1.31 15.45 11.54; Si83 8.81 9.12 11.55; Si84 -2.42 18.59 11.50; O97 5.19 8.02 12.62; O98 1.44 11.23 12.58; O99 -6.11 17.58 12.63; O100 -2.20 14.47 12.58; H101 -5.23 17.80 12.96; H102 -1.29 14.43 12.92; O103 4.75 11.66 12.95; O104 0.95 14.81 12.98; O105 8.66 8.48 13.03; O106 -2.76 17.88 12.92; H107 7.89 7.93 13.19; H108 -2.42 16.99 13.06; Sn109 2.68 11.35 14.07; O110 3.71 9.65 14.21; H111 4.53 8.54 13.11; H112 3.39 9.17 14.99; O113 2.84 13.31 14.29; H114 1.62 14.29 13.46; H115 3.71 13.65 14.04; O116 1.70 10.97 15.73; H117 5.28 10.90 13.22; H118 1.37 11.76 16.16"}, "after_the_step": {"moving_atoms": "HfSnSi₈H₉O₁₁Cl₃", "modes_given": "32 of 99", "bands": [{"assignment": "O–H stretch of OH on Si", "at": "O105", "modes": 1, "harmonic_per_cm": {"r²SCAN+rVV10": 3813, "rev-vdW-DF2": 3674, "PBEsol": 3641}, "with_anharmonicity_per_cm": 3626, "harmonic_with_D_per_cm": 2777, "normal_intensity_km_per_mol": {"r²SCAN+rVV10": 4.3, "rev-vdW-DF2": 3.0, "PBEsol": 0.9}, "in_plane_intensity_km_per_mol": {"PBEsol": 330}, "bond_Å": {"r²SCAN+rVV10": 0.962, "rev-vdW-DF2": 0.973, "PBEsol": 0.976}, "force_constant_eV_per_Å2": 49.9}, {"assignment": "O–H stretch of OH on Sn", "at": "O113", "modes": 1, "harmonic_per_cm": {"r²SCAN+rVV10": 3798, "rev-vdW-DF2": 3660, "PBEsol": 3697}, "with_anharmonicity_per_cm": 3613, "harmonic_with_D_per_cm": 2765, "normal_intensity_km_per_mol": {"r²SCAN+rVV10": 4.7, "rev-vdW-DF2": 4.2, "PBEsol": 13}, "in_plane_intensity_km_per_mol": {"PBEsol": 110}, "bond_Å": {"r²SCAN+rVV10": 0.963, "rev-vdW-DF2": 0.975, "PBEsol": 0.974}, "force_constant_eV_per_Å2": 49.9}, {"assignment": "O–H stretch of OH on Hf and Sn", "at": "O116", "modes": 1, "harmonic_per_cm": {"r²SCAN+rVV10": 3786, "rev-vdW-DF2": 3653, "PBEsol": 3674}, "with_anharmonicity_per_cm": 3599, "harmonic_with_D_per_cm": 2757, "normal_intensity_km_per_mol": {"r²SCAN+rVV10": 0.2, "rev-vdW-DF2": 0.0, "PBEsol": 0.2}, "in_plane_intensity_km_per_mol": {"PBEsol": 100}, "bond_Å": {"r²SCAN+rVV10": 0.964, "rev-vdW-DF2": 0.975, "PBEsol": 0.975}, "force_constant_eV_per_Å2": 49.2}, {"assignment": "O–H stretch of weakly hydrogen-bonded OH on Si", "at": "O99 O100", "modes": 2, "harmonic_per_cm": {"r²SCAN+rVV10": 3762, "rev-vdW-DF2": 3614, "PBEsol": 3599}, "range_per_cm": [3749, 3775], "with_anharmonicity_per_cm": 3570, "harmonic_with_D_per_cm": 2740, "normal_intensity_km_per_mol": {"r²SCAN+rVV10": 27, "rev-vdW-DF2": 23, "PBEsol": 19}, "in_plane_intensity_km_per_mol": {"PBEsol": 550}, "bond_Å": {"r²SCAN+rVV10": 0.965, "rev-vdW-DF2": 0.977, "PBEsol": 0.979}, "force_constant_eV_per_Å2": 48.7, "hydrogen_bond": "2.58 Å from H to O"}, {"assignment": "O–H stretch of weakly hydrogen-bonded OH on Si", "at": "O106", "modes": 1, "harmonic_per_cm": {"r²SCAN+rVV10": 3699, "rev-vdW-DF2": 3553, "PBEsol": 3527}, "with_anharmonicity_per_cm": 3497, "harmonic_with_D_per_cm": 2694, "normal_intensity_km_per_mol": {"r²SCAN+rVV10": 180, "rev-vdW-DF2": 230, "PBEsol": 250}, "in_plane_intensity_km_per_mol": {"PBEsol": 500}, "bond_Å": {"r²SCAN+rVV10": 0.967, "rev-vdW-DF2": 0.979, "PBEsol": 0.981}, "force_constant_eV_per_Å2": 46.8, "hydrogen_bond": "2.40 Å from H to Cl"}, {"assignment": "O–H stretch of hydrogen-bonded OH on Si", "at": "O97", "modes": 1, "harmonic_per_cm": {"r²SCAN+rVV10": 3672, "rev-vdW-DF2": 3538, "PBEsol": 3439}, "with_anharmonicity_per_cm": 3472, "harmonic_with_D_per_cm": 2674, "normal_intensity_km_per_mol": {"r²SCAN+rVV10": 120, "rev-vdW-DF2": 88, "PBEsol": 250}, "in_plane_intensity_km_per_mol": {"PBEsol": 270}, "bond_Å": {"r²SCAN+rVV10": 0.969, "rev-vdW-DF2": 0.98, "PBEsol": 0.986}, "force_constant_eV_per_Å2": 45.9, "hydrogen_bond": "2.14 Å from H to O"}, {"assignment": "O–H stretch of hydrogen-bonded OH on Si", "at": "O104", "modes": 1, "harmonic_per_cm": {"r²SCAN+rVV10": 3586, "rev-vdW-DF2": 3450, "PBEsol": 3357}, "with_anharmonicity_per_cm": 3361, "harmonic_with_D_per_cm": 2615, "normal_intensity_km_per_mol": {"r²SCAN+rVV10": 99, "rev-vdW-DF2": 99, "PBEsol": 130}, "in_plane_intensity_km_per_mol": {"PBEsol": 1200}, "bond_Å": {"r²SCAN+rVV10": 0.972, "rev-vdW-DF2": 0.983, "PBEsol": 0.989}, "force_constant_eV_per_Å2": 44.6, "hydrogen_bond": "1.90 Å from H to O"}, {"assignment": "O–H stretch of weakly hydrogen-bonded OH on Si and Sn", "at": "O103", "modes": 1, "harmonic_per_cm": {"r²SCAN+rVV10": 3501, "rev-vdW-DF2": 3357, "PBEsol": 3322}, "with_anharmonicity_per_cm": 3292, "harmonic_with_D_per_cm": 2550, "normal_intensity_km_per_mol": {"r²SCAN+rVV10": 2.5, "rev-vdW-DF2": 1.5, "PBEsol": 13}, "in_plane_intensity_km_per_mol": {"PBEsol": 750}, "bond_Å": {"r²SCAN+rVV10": 0.981, "rev-vdW-DF2": 0.993, "PBEsol": 0.996}, "force_constant_eV_per_Å2": 42.1, "hydrogen_bond": "2.21 Å from H to O"}, {"assignment": "bend of OH on Si and Sn", "at": "O103", "modes": 1, "harmonic_per_cm": {"r²SCAN+rVV10": 1138, "rev-vdW-DF2": 1115, "PBEsol": 1098}, "harmonic_with_D_per_cm": 878, "normal_intensity_km_per_mol": {"r²SCAN+rVV10": 100, "rev-vdW-DF2": 85, "PBEsol": 110}, "in_plane_intensity_km_per_mol": {"PBEsol": 140}}, {"assignment": "Si–O stretch of O on Si and Sn", "at": "O98", "share_percent": 70, "mixed_with": "Sn–O stretch of O on Si and Sn (19%)", "modes": 1, "harmonic_per_cm": {"r²SCAN+rVV10": 1028, "rev-vdW-DF2": 983, "PBEsol": 1004}, "harmonic_with_D_per_cm": 1029, "normal_intensity_km_per_mol": {"r²SCAN+rVV10": 280, "rev-vdW-DF2": 230, "PBEsol": 260}, "in_plane_intensity_km_per_mol": {"PBEsol": 98}, "bond_Å": {"r²SCAN+rVV10": 1.615, "rev-vdW-DF2": 1.629, "PBEsol": 1.624}, "force_constant_eV_per_Å2": 26.7}, {"assignment": "Si–O stretch of OH on Si", "at": "O97 O99 O100 O104 O105 O106", "share_percent": 60, "mixed_with": "motion of the slab's own bonds (20%); bend of OH on Si (17%)", "modes": 7, "harmonic_per_cm": {"r²SCAN+rVV10": 955, "rev-vdW-DF2": 932, "PBEsol": 946}, "range_per_cm": [935, 1004], "by_field_per_cm": {"normal": 958, "in_plane": 953}, "harmonic_with_D_per_cm": 934, "normal_intensity_km_per_mol": {"r²SCAN+rVV10": 220, "rev-vdW-DF2": 230, "PBEsol": 210}, "in_plane_intensity_km_per_mol": {"PBEsol": 450}, "bond_Å": {"r²SCAN+rVV10": 1.619, "rev-vdW-DF2": 1.632, "PBEsol": 1.628}, "force_constant_eV_per_Å2": 28.1}, {"assignment": "bend of OH on Si", "at": "O97 O99 O100 O105 O106", "share_percent": 51, "mixed_with": "Si–O stretch of OH on Si (22%); motion of the slab's own bonds (13%)", "modes": 5, "harmonic_per_cm": {"r²SCAN+rVV10": 889, "rev-vdW-DF2": 873, "PBEsol": 882}, "range_per_cm": [863, 915], "by_field_per_cm": {"normal": 896, "in_plane": 887}, "normal_intensity_km_per_mol": {"r²SCAN+rVV10": 240, "rev-vdW-DF2": 210, "PBEsol": 190}, "in_plane_intensity_km_per_mol": {"PBEsol": 600}}, {"assignment": "bend of OH on Sn", "at": "O113", "share_percent": 48, "mixed_with": "bend of OH on Si (31%)", "modes": 1, "harmonic_per_cm": {"r²SCAN+rVV10": 884, "rev-vdW-DF2": 866, "PBEsol": 888}, "normal_intensity_km_per_mol": {"r²SCAN+rVV10": 11, "rev-vdW-DF2": 10, "PBEsol": 0.0}, "in_plane_intensity_km_per_mol": {"PBEsol": 200}}, {"assignment": "bend of OH on Hf and Sn", "at": "O116", "share_percent": 49, "mixed_with": "bend of OH on Si (31%)", "modes": 1, "harmonic_per_cm": {"r²SCAN+rVV10": 864, "rev-vdW-DF2": 844}, "normal_intensity_km_per_mol": {"r²SCAN+rVV10": 0.0, "rev-vdW-DF2": 10}}, {"assignment": "Si–O stretch of OH on Si and Sn", "at": "O103", "coupling_percent": 6, "modes": 1, "harmonic_per_cm": {"r²SCAN+rVV10": 804, "rev-vdW-DF2": 776, "PBEsol": 793}, "harmonic_with_D_per_cm": 787, "normal_intensity_km_per_mol": {"r²SCAN+rVV10": 13, "rev-vdW-DF2": 14, "PBEsol": 11}, "in_plane_intensity_km_per_mol": {"PBEsol": 220}, "bond_Å": {"r²SCAN+rVV10": 1.692, "rev-vdW-DF2": 1.704, "PBEsol": 1.696}, "force_constant_eV_per_Å2": 16.5}, {"assignment": "Hf–O stretch of O on Hf and Sn", "at": "O110", "share_percent": 43, "coupling_percent": 4, "modes": 1, "harmonic_per_cm": {"r²SCAN+rVV10": 608, "rev-vdW-DF2": 584, "PBEsol": 598}, "normal_intensity_km_per_mol": {"r²SCAN+rVV10": 24, "rev-vdW-DF2": 30, "PBEsol": 30}, "in_plane_intensity_km_per_mol": {"PBEsol": 40}, "bond_Å": {"r²SCAN+rVV10": 1.978, "rev-vdW-DF2": 1.992, "PBEsol": 1.979}, "force_constant_eV_per_Å2": 15.9}, {"assignment": "Sn–O stretch of OH on Sn", "at": "O113", "share_percent": 32, "modes": 1, "harmonic_per_cm": {"r²SCAN+rVV10": 594, "rev-vdW-DF2": 566, "PBEsol": 581}, "normal_intensity_km_per_mol": {"r²SCAN+rVV10": 2.3, "rev-vdW-DF2": 2.9, "PBEsol": 18}, "in_plane_intensity_km_per_mol": {"PBEsol": 41}, "bond_Å": {"r²SCAN+rVV10": 1.953, "rev-vdW-DF2": 1.973, "PBEsol": 1.961}, "force_constant_eV_per_Å2": 18.9}, {"assignment": "Sn–O stretch of OH on Hf and Sn", "at": "O116", "share_percent": 34, "coupling_percent": 4, "modes": 1, "harmonic_per_cm": {"r²SCAN+rVV10": 506, "rev-vdW-DF2": 487, "PBEsol": 484}, "normal_intensity_km_per_mol": {"r²SCAN+rVV10": 1.2, "rev-vdW-DF2": 0.5, "PBEsol": 0.0}, "in_plane_intensity_km_per_mol": {"PBEsol": 82}, "bond_Å": {"r²SCAN+rVV10": 2.081, "rev-vdW-DF2": 2.1, "PBEsol": 2.1}, "force_constant_eV_per_Å2": 9.1}, {"assignment": "bend of OH on Hf and Sn", "at": "O116", "share_percent": 50, "mixed_with": "Sn–O stretch of OH on Hf and Sn (37%)", "coupling_percent": 4, "modes": 1, "harmonic_per_cm": {"r²SCAN+rVV10": 445, "rev-vdW-DF2": 425, "PBEsol": 431}, "normal_intensity_km_per_mol": {"r²SCAN+rVV10": 60, "rev-vdW-DF2": 38, "PBEsol": 51}, "in_plane_intensity_km_per_mol": {"PBEsol": 23}}, {"assignment": "Hf–Cl stretch of Cl on Hf", "at": "Cl122", "share_percent": 51, "mixed_with": "Hf–O stretch of OH on Hf and Sn (24%)", "coupling_percent": 27, "modes": 1, "harmonic_per_cm": {"r²SCAN+rVV10": 393, "rev-vdW-DF2": 380, "PBEsol": 388}, "harmonic_with_D_per_cm": 391, "normal_intensity_km_per_mol": {"r²SCAN+rVV10": 23, "rev-vdW-DF2": 26, "PBEsol": 33}, "in_plane_intensity_km_per_mol": {"PBEsol": 0.4}, "bond_Å": {"r²SCAN+rVV10": 2.318, "rev-vdW-DF2": 2.326, "PBEsol": 2.312}, "force_constant_eV_per_Å2": 15.6}, {"assignment": "antisymmetric Hf–Cl stretch of Cl on Hf", "at": "Cl120 Cl123", "coupling_percent": 7, "modes": 1, "harmonic_per_cm": {"r²SCAN+rVV10": 317, "rev-vdW-DF2": 310, "PBEsol": 311}, "normal_intensity_km_per_mol": {"r²SCAN+rVV10": 0.0, "rev-vdW-DF2": 0.3, "PBEsol": 0.1}, "in_plane_intensity_km_per_mol": {"PBEsol": 83}, "bond_Å": {"r²SCAN+rVV10": 2.387, "rev-vdW-DF2": 2.395, "PBEsol": 2.389}, "force_constant_eV_per_Å2": 10.6}], "strongest_left_out_for_their_coupling": ["torsion of OH on Si", "bend of OH on Si and Sn", "Sn–O stretch of O on Hf and Sn", "Hf–Cl stretch of Cl on Hf", "skeletal bend at Sn on five O", "antisymmetric Hf–Cl stretch of Cl on Hf"], "agreement": "rev-vdW-DF2's wavenumbers lie a mean 3.4% below r²SCAN+rVV10's, and it agrees on the order of 46 of 46 pairs of bands 20 to 200 cm⁻¹ apart. PBEsol's wavenumbers lie a mean 3.0% below r²SCAN+rVV10's, and it agrees on the order of 40 of 41 pairs of bands 20 to 200 cm⁻¹ apart.", "positions_Å": "Si73 4.97 7.44 11.07; Si74 1.25 10.59 11.03; Si75 -4.13 4.24 11.13; Si76 -2.48 13.73 11.14; Si81 5.07 12.18 11.42; Si82 1.35 15.41 11.57; Si83 8.84 9.03 11.56; Si84 -0.30 5.92 11.56; O97 5.10 8.32 12.44; O98 1.43 11.29 12.47; O99 -3.99 4.91 12.61; O100 -2.39 14.31 12.64; H101 -3.11 4.92 13.00; H102 -1.54 14.58 12.99; O103 4.71 11.39 12.87; O104 1.02 14.78 13.02; O105 8.72 8.40 13.04; O106 -0.54 5.24 13.00; H107 8.32 7.53 13.13; H108 -0.30 5.78 13.77; Sn109 2.71 11.22 13.92; O110 3.48 9.49 14.42; H111 4.56 8.09 13.21; O113 2.82 13.09 14.47; H114 1.69 14.28 13.51; H115 3.71 13.38 14.71; O116 1.36 10.44 15.30; H117 5.07 10.47 12.93; H118 0.42 10.65 15.28; Hf119 2.16 8.41 15.41; Cl120 -0.13 7.83 15.01; Cl122 2.71 8.32 17.66; Cl123 3.06 6.44 14.45"}, "difference_spectrum": {"about": "r²SCAN+rVV10's harmonic spectrum of the moving groups alone, after the step less before, for a field along the normal, with Gaussian lines 20 cm⁻¹ wide at half height. These are its largest peaks above 1080 cm⁻¹ that come from the bands given, each as the km/mol of one line of the same height. A band that only shifts makes a loss beside a gain, though one of the two can be too low or too weak to be listed. Gases aren't included. Nor are any groups that were held, whose intensities can change by as much or more, as an adsorbate screens or turns them.", "peaks": [{"per_cm": 3824, "gain": 1.0, "mostly": "O–H stretch of OH on Si"}, {"per_cm": 3801, "loss": 30, "mostly": "O–H stretch of OH on Sn"}, {"per_cm": 3778, "gain": 7.7, "mostly": "O–H stretch of weakly hydrogen-bonded OH on Si"}, {"per_cm": 3758, "loss": 26, "mostly": "O–H stretch of OH on Sn"}, {"per_cm": 3699, "gain": 170, "mostly": "O–H stretch of weakly hydrogen-bonded OH on Si"}, {"per_cm": 3672, "gain": 110, "mostly": "O–H stretch of hydrogen-bonded OH on Si"}, {"per_cm": 3586, "gain": 99, "mostly": "O–H stretch of hydrogen-bonded OH on Si"}, {"per_cm": 3501, "gain": 2.5, "mostly": "O–H stretch of weakly hydrogen-bonded OH on Si and Sn"}, {"per_cm": 3420, "loss": 300, "mostly": "O–H stretch of hydrogen-bonded OH on Si"}, {"per_cm": 3368, "loss": 130, "mostly": "O–H stretch of hydrogen-bonded OH on Si"}, {"per_cm": 1138, "gain": 100, "mostly": "bend of OH on Si and Sn"}, {"per_cm": 1100, "loss": 23, "mostly": "bend of OH on Si"}]}, "run_times": ["r²SCAN+rVV10 relaxation in VASP, after a rough warm-up in PBEsol, 2 runs (118 to 121 atoms): 1,067 to 1,326 s each on 32 vCPUs (AMD EPYC).", "r²SCAN+rVV10 force constants and dipole derivatives by finite differences in VASP, after a rough warm-up in PBEsol, 30 runs (118 to 121 atoms): 985 to 9,076 s each on 32 vCPUs (AMD EPYC, Intel Xeon).", "rev-vdW-DF2 relaxation in VASP, after a rough warm-up in PBEsol, 2 runs (118 to 121 atoms): 1,932 to 3,198 s each on 16 vCPUs (AMD EPYC).", "rev-vdW-DF2 force constants and dipole derivatives by finite differences in VASP, after a rough warm-up in PBEsol, 26 runs (118 to 121 atoms): 1,082 to 10,611 s each on 16 vCPUs (AMD EPYC, Intel Xeon).", "PBEsol relaxation in VASP, after a rough warm-up in PBEsol, 2 runs (118 to 121 atoms): 1,110 to 2,124 s each on 16 vCPUs (AMD EPYC).", "PBEsol force constants and dipole derivatives by finite differences in VASP, after a rough warm-up in PBEsol, 26 runs (118 to 121 atoms): 547 to 4,820 s each on 16 vCPUs (AMD EPYC, Intel Xeon).", "PBEsol Born charges by perturbation theory in VASP, after a rough warm-up in PBEsol, 2 runs (118 to 121 atoms): 5,084 to 5,941 s each on 16 vCPUs (AMD EPYC)."]}